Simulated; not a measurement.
{"formula": "ZrTe3O8", "space_group": "Ia-3", "property": "relaxed structure and ground state", "method": {"name": "r²SCAN+D4", "program": "dft", "in_general": "The crystal is relaxed with density functional theory in a plane-wave PAW code, using r²SCAN+D4, with spin. That is r²SCAN, a meta-GGA functional, with the D4 correction for dispersion forces. DFT starts from a learned potential's guess (PET-MAD or PET-OMat) where that lies near the starting structure, and from the starting structure too where the guess goes far. A few collinear magnetic orders are tried wherever a moment survives, and the relaxation keeps the starting symmetry unless such an order lowers it. All this is at 0 K, for perfectly ordered crystals, without zero-point energy, spin–orbit coupling or a Hubbard U. D4 adds an attraction between pairs of atoms, whose strength goes by their elements, their numbers of neighbours and their estimated charges, and a term for triples. For many elements the pairs' strength can change abruptly with the number of neighbours, which put steps of up to 40 meV per atom in the energies of their measured crystals as we scaled the cells. Such steps turned up with Be, Na, Mg, K, Ca, Cr, Mn, Fe, Co, Ni, Rb, Sr, Tc, Ru, Pd, In, Sn, Cs, Ba, Eu, Re, Os, Tl and Pb, though seldom with some of them. Smaller ones, of up to about 7 meV per atom, also turned up with some of the other elements, most often Mo and W."}, "values": {"volume_Å3_per_atom": 14.97, "density_g_per_cm3": 5.56, "formation_energy_eV_per_atom": -1.793, "band_gap_eV": 4.26, "least_direct_gap_eV": 4.26, "magnetic_order": "none"}, "structure": {"cell": {"a": 11.286}, "sites": [["Zr", "8a", 0, 0, 0], ["Te", "24d", 0.2074, 0, 0.25], ["O", "16c", 0.1677, 0.1677, 0.1677], ["O", "48e", 0.0646, 0.1377, 0.6036]], "relaxed_in": "r²SCAN+D4", "starting_structure": "a measured one from the Crystallography Open Database", "before_relaxation": {"space_group": "Ia-3", "cell": {"a": 11.308}, "sites": [["Zr", "8a", 0, 0, 0], ["Te", "24d", 0.2064, 0, 0.25], ["O", "16c", 0.1707, 0.1707, 0.1707], ["O", "48e", 0.0621, 0.138, 0.6035]]}}, "measured": ["Measured at an unlisted temperature: a = 11.308 Å (Zeitschrift für Kristallographie - New Crystal Structures 218, 293, 2003; COD 8100418). The relaxed volume is 0.6% smaller. In the measured cell, the relaxed fractional coordinates put every atom within 0.06 Å of its measured place."], "notes_on_the_results": {"notes": ["Relaxed ZrTe₃O₈: space group Ia-3, 48 atoms in the primitive cell, 14.97 Å³ per atom, 5.56 g/cm³", "Neighbours: Zr has 6 O at 2.08 Å [ZrO₆ octahedron]. Te has 4 O (2 at 1.87 and 2 at 2.16 Å, the nearest two 103° apart). O1 has 3 Te at 2.16 Å. O2 has 1 Te at 1.87 Å and 1 Zr at 2.08 Å (Te–O–Zr 136°).", "Formation energy: −1.793 eV per atom, from ω-Zr (space group P6/mmm; r²SCAN+D4 puts this form 13 meV per atom lower than hcp Zr), trigonal Te (space group P3_121) and O₂ molecules.", "Magnetism: no moments survive from a start with parallel spins.", "Band gap (r²SCAN+D4): 4.26 eV, direct, at Γ."]}, "run_times": {"this_calculation": ["The learned potential PET-MAD, first guess at the structure, which DFT may not use (48 atoms): 19 s on 4 vCPUs (AMD EPYC).", "r²SCAN+D4 single point, 2 runs (48 atoms): 7 s (4×4×4 k-mesh) and 13 s (3×3×3 k-mesh, spin-polarised) on 16 vCPUs (Intel Xeon).", "r²SCAN+D4 relaxation (48 atoms, 3×3×3 k-mesh, 6 steps): 16 s on 16 vCPUs (Intel Xeon).", "r²SCAN+D4 single point with band energies, 2 runs (48 atoms, 3×3×3 k-mesh): 6 s (bands at 2 k-points) and 24 s (bands at 25 k-points) on 16 vCPUs (AMD EPYC).", "Together these used 19 vCPU-minutes."]}}